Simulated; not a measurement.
{"formula": "La3IrIn", "space_group": "Cmmm", "property": "plasma frequency and Fermi velocity", "method": {"name": "r²SCAN", "program": "The DFT code and BoltzTraP2 26.3.1", "known_error": "In our tests on 28 metals, its plasma frequencies missed the measured ones by 13% in the median and were mostly too high, most of all in the magnets Fe and FeSn, at 1.7 and 2.6 times the measured."}, "notes": ["BoltzTraP2 interpolated the bands from 798 irreducible k-points. The sums over the Fermi surface are at 300 K, without spin–orbit coupling. The plasma frequency is Drude's, unscreened. All electrons are taken to have one mean free path λ, which isn't calculated. Correlations that make electrons heavier are left out."], "values": {"plasma_frequency_eV": 2.49, "rms_fermi_velocity_1e5_m_per_s": 3.63, "resistivity_times_mean_free_path_1e-16_ohm_m2": 30.6, "lowest_plasma_frequency_eV": 1.81, "highest_plasma_frequency_eV": 2.95, "resistivity_times_mean_free_path_along_best_axis_1e-16_ohm_m2": 21.6, "resistivity_times_mean_free_path_along_worst_axis_1e-16_ohm_m2": 55.6}, "structure": {"cell": {"a": 7.696, "b": 9.127, "c": 8.749}, "sites": [["La", "4i", 0, 0.2147, 0], ["La", "8o", 0.2654, 0, 0.3123], ["Ir", "4g", 0.3075, 0, 0], ["In", "4j", 0, 0.2391, 0.5]], "relaxed_in": "r²SCAN", "starting_structure": "a calculated one from the Open Quantum Materials Database"}, "ground_state": {"method": "r²SCAN", "program": "dft", "energy_above_hull_meV_per_atom": 10, "magnetic_order": "none"}, "notes_on_the_results": {"notes": ["The plasma frequency is 2.95 eV along b, 2.58 along a and 1.81 along c, with a root mean square of 2.49. On their own k-mesh, these sums have 0.55 states per eV and atom at the Fermi level.", "The resistivity times λ is 21.6 × 10⁻¹⁶ Ω m² along b, 29.5 along a and 55.6 along c, with a harmonic mean of 30.6."]}, "run_times": {"this_property": ["r²SCAN single point with band energies, 7 runs (10 atoms, 150 k-points): from 16 s (bands at 55 k-points) to 47 s (bands at 798 k-points) on 16 vCPUs (AMD EPYC), summing to 3.2 min.", "BoltzTraP2, band interpolation and Boltzmann transport, 4 runs (10 atoms, 7 bands): from 3 s (55 irreducible k-points) to 6 s (798 irreducible k-points) on 4 vCPUs (AMD EPYC), summing to 15 s.", "Together these used 52 vCPU-minutes."]}}